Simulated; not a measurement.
{"formula": "Rb4GeSiO6", "space_group": "Cm", "property": "relaxed structure and formation energy", "method": {"name": "r²SCAN", "program": "dft", "known_error": "On oxides and halides in our tests, it missed measured formation enthalpies by 0.07 eV per atom and volumes by 1% on average. Its competing phases and elements may have used any of our builds. Put on one zero, their energies agreed within 0.13 meV per atom in nine of ten, but about one magnetic run in fifty ended in another state."}, "notes": ["A learned potential took the relaxation's first steps, and DFT finished it. No distortion of lower symmetry was looked for, except any that an order of spins or orbitals brings, so the crystal may be unstable against one.", "The hull is built from a list of measured and predicted phases of these elements, in the same method. Most of those were relaxed by a learned potential and then loosely by DFT, which in a few left the potential's cell as it was.", "A label such as Rb1 counts that element's sites, in the structure's order.", "Our list of phases has no other structure of this formula, so none was compared.", "The gap in r²SCAN is typically 20 to 30% too narrow, by our tests."], "structure": {"cell": {"a": 11.541, "b": 6.032, "c": 8.114, "beta": 126.86}, "sites": [["Rb", "2a", 0, 0, 0], ["Rb", "2a", 0.1215, 0, 0.6754], ["Rb", "2a", 0.3706, 0, 0.5427], ["Rb", "2a", 0.7478, 0, 0.1281], ["Ge", "2a", 0.6764, 0, 0.5173], ["Si", "2a", 0.4374, 0, 0.1519], ["O", "2a", 0.2846, 0, 0.114], ["O", "2a", 0.437, 0, 0.9548], ["O", "2a", 0.6742, 0, 0.7263], ["O", "2a", 0.839, 0, 0.5544], ["O", "4b", 0.0483, 0.2949, 0.3225]], "relaxed_in": "r²SCAN", "before_relaxation": {"source": "a calculated one from the Open Quantum Materials Database", "space_group": "P1", "cell": {"a": 5.985, "b": 6.453, "c": 7.136, "alpha": 72.87, "beta": 66.72, "gamma": 63.2}, "sites": [["Rb", "1a", 0, 0, 0], ["Rb", "1a", 0.1241, 0.4322, 0.3252], ["Rb", "1a", 0.3806, 0.8008, 0.4592], ["Rb", "1a", 0.7393, 0.6369, 0.8746], ["Ge", "1a", 0.6834, 0.165, 0.4825], ["Si", "1a", 0.4332, 0.2775, 0.8505], ["O", "1a", 0.2631, 0.5475, 0.8875], ["O", "1a", 0.3517, 0.2064, 0.6762], ["O", "1a", 0.4431, 0.0798, 0.0501], ["O", "1a", 0.6695, 0.3822, 0.2728], ["O", "1a", 0.746, 0.2459, 0.683], ["O", "1a", 0.8626, 0.8748, 0.4464]]}}, "values": {"formation_energy_eV_per_atom": -2.179, "energy_above_hull_meV_per_atom": 16, "cohesive_energy_eV_per_atom": 4.56, "band_gap_eV": 4.09, "gap_is_direct": false, "least_direct_gap_eV": 4.17, "density_g_per_cm3": 3.96, "volume_Å3_per_atom": 18.83, "magnetic_order": "none", "dimensions_of_bonding": 3, "is_polar": true, "nearest_neighbours_Å": {"Si–O": 1.6, "Ge–O": 1.71, "Rb–O": 2.78}, "neighbours": {"Rb1 and Rb2": "7 O at 2.78 to 3.07 Å", "Rb3": "7 O (5 at 2.87 to 3.05 and 2 at 3.50 Å) [2 more O at 3.65 Å]", "Rb4": "7 O at 2.83 to 3.33 Å [2 more O at 3.70 Å]", "Ge": "4 O (2 at 1.71 and 2 at 1.85 Å) [GeO₄, with angles of 84, 112 and 119°]", "Si": "4 O (2 at 1.60 and 2 at 1.72 Å) [SiO₄ tetrahedron, angles 92 to 118°]", "O1 and O2": "1 Si at 1.60 Å and 5 Rb at 2.83 to 3.07 Å", "O3 and O4": "1 Ge at 1.71 Å and 5 Rb at 2.78 to 3.06 Å", "O5": "1 Si at 1.72 Å, 1 Ge at 1.85 Å (Si–O–Ge 92°) and 4 Rb at 2.93 to 3.50 Å"}, "shortest_distances_of_other_pairs_Å": {"Ge–Si": 2.57, "Rb–Si": 3.37, "Rb–Ge": 3.43, "Rb–Rb": 3.62}, "lowest_mixture_of_other_formulas": [{"formula": "Rb2GeO3", "space_group": "P2_1/c", "share_of_atoms": 0.5, "formation_energy_eV_per_atom": -1.893, "structure_is_from": "the Materials Project"}, {"formula": "Rb2SiO3", "space_group": "P2_1/c", "share_of_atoms": 0.5, "formation_energy_eV_per_atom": -2.498, "structure_is_from": "the Materials Project"}], "energy_above_that_mixture_meV_per_atom": 16}, "notes_on_the_results": {"notes": ["The crystal's relaxation began in space group P1 with 12 atoms in the primitive cell, and ended within 0.03 Å of the higher symmetry of space group Cm.", "Through its 4 O, Ge shares an edge with 1 Si. Through its 4 O, Si shares an edge with 1 Ge. That count leaves out Rb.", "The formation energy is relative to bcc Rb, diamond Ge, diamond Si and O₂ molecules.", "No moments survive from a start with parallel spins.", "The band gap is indirect, from the zone-boundary point k = (1, 0, −0.5) to Γ. The least direct gap lies at Γ. Here k is in the reciprocal axes of the conventional cell."]}, "run_times": {"relaxation_and_ground_state": ["The learned potential PET-MAD, first guess at the structure, which DFT may not use (12 atoms): 15 s on 4 vCPUs (AMD EPYC).", "r²SCAN single point (12 atoms, 48 k-points, spin-polarised): 46 s on 4 vCPUs (Intel Xeon).", "r²SCAN relaxation, 2 runs (12 atoms): 21 s (48 k-points, 9 steps) and 41 s (180 k-points, 2 steps) on 16 vCPUs (Intel Xeon).", "r²SCAN single point with band energies (12 atoms, 48 k-points, bands at 179 k-points): 17 s on 16 vCPUs (Intel Xeon).", "r²SCAN single point with band energies (12 atoms, 48 k-points, bands at 44 k-points): 34 s on 4 vCPUs (Intel Xeon).", "Together these used 27 vCPU-minutes."]}}